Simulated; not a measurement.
{"formula": "TlBaPaS4", "space_group": "I4mm", "property": "band gap", "method": {"name": "HSE06, without phonons or spin–orbit coupling, but for the values that name the coupling", "program": "dft", "known_error": "In our three tests on gaps that end in an empty f level, HSE06 without spin–orbit coupling lay 0 to 1.1 eV above the measured optical gap."}, "notes": ["The change that spin–orbit coupling makes to the gap is from HSE06 made self-consistent with it.", "Coordinates of k are in the reciprocal axes of the conventional cell.", "The remaining notes are on the crystal's structure and ground state.", "Few compounds of Pa have been made, so a missing competing phase is likelier than usual."], "structure": {"cell": {"a": 5.215, "c": 15.725}, "sites": [["Tl", "2a", 0, 0, 0], ["Ba", "2a", 0, 0, 0.2891], ["Pa", "2a", 0, 0, 0.6451], ["S", "2a", 0, 0, 0.4835], ["S", "2a", 0, 0, 0.8112], ["S", "4b", 0, 0.5, 0.1559]], "relaxed_in": "r²SCAN+rVV10", "starting_structure": "a calculated one from the Alexandria database"}, "values": {"band_gap_eV": 2.11, "gap_type": "indirect", "valence_top_at": "zone-boundary point k = (0.5, 0.5, 0)", "conduction_bottom_at": "Γ", "least_direct_gap_eV": 2.56, "least_direct_gap_at": "zone-boundary point k = (0.5, 0.5, 0)", "band_gap_with_spin_orbit_eV": 2.08, "least_direct_gap_with_spin_orbit_eV": 2.35}, "ground_state": {"method": "r²SCAN+rVV10", "program": "dft", "energy_above_hull_meV_per_atom": 47, "band_gap_eV": 1.73, "band_gap_with_spin_orbit_eV": 1.51, "magnetic_order": "none"}, "run_times": {"this_property": ["HSE06 single point with band energies, 2 runs (7 atoms): 22 s (32 k-points, bands at 1 k-point) and 94 s (75 k-points, bands at 5 k-points) on 16 vCPUs.", "HSE06+SOC single point with band energies (7 atoms, 32 k-points, bands at 1 k-point): 3.0 min on 16 vCPUs (Intel Xeon).", "Together these used 79 vCPU-minutes."]}}